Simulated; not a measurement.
{"formula": "WSe2", "space_group": "P6_3/mmc", "property": "point defect", "of": {"defect": "As on W's site"}, "method": {"name": "DD-RSH-CAM supercell at one k-point, with the atoms relaxed from where r²SCAN+rVV10 left them after a search in PBEsol, and corrected for its size, with r²SCAN+rVV10's changes of energy in a larger supercell of 114 atoms", "program": "VASP 6.6.1, with our DFT code for the band gap and the permittivities, and pydefect 0.10.1 for the correction", "known_error": "This sort of defect wasn't checked systematically, but donors' levels deeper than 0.1 eV were 0.4 eV from measured ones on average, and anion vacancies' 0.2 eV; those tests had no larger supercell and no relaxation in the hybrid. This method failed a later check on impurities of many sorts, though it would have passed without the cases in Ge. It missed 6 of 24 measured levels, and we allowed at most a fifth. With each missed one put at a band edge, it was off by 19% of the gap on average, and a guess of mid-gap by 28%. That leaves out 82 more, which it hadn't settled or hadn't been run for. Of the 17 in hosts other than Ge it missed 3, and was off by 14%, against that guess's 25%."}, "notes": ["Charges from +1 to −3 were calculated, in a supercell of 54 atoms whose images lie 9.9 Å apart. There, at one mean-value k-point, away from Γ, VASP relaxed 23 defect structures with PBEsol, and then, with r²SCAN+rVV10, the best at each charge that the defect held. A relaxation stops, often at its first step in the second functional, once it is predicted to gain under 4 meV more in the first or 8 meV in the second, and that gain is counted. One that runs out of steps may have up to 50 meV left. The size correction (after Kumagai and Oba) uses a static permittivity of 6.4 to 14.6 by axis.", "Only the nearest neighbours are listed, so longer bonds may be left out.", "The remaining notes are on the crystal's structure and ground state.", "The gap in r²SCAN+rVV10 is typically 20 to 30% too narrow, by our tests."], "caution": "Some of these results are doubtful; see the notes after them.", "values": {"host_band_gap_eV": 1.52, "stable_charges": [0, -1], "further_charges_may_be_stable": true, "transition_levels": [{"charges": "0/-1", "above_valence_band_eV": 0.58, "below_conduction_band_eV": 0.94}], "capture_of_a_carrier": {"charge_before": 0, "captures": "electron", "zero_phonon_line_eV": 0.94, "relaxation_energy_eV": 0.02, "mean_phonon_energy_meV": null, "huang_rhys_factor": null, "classical_barrier_to_nonradiative_capture_eV": null, "emission_peak_if_radiative_eV": 0.91, "emission_width_at_300_K_eV": 0.08}}, "structure": {"cell": {"a": 3.3, "c": 13.149}, "sites": [["W", "2c", "1/3", "2/3", 0.25], ["Se", "4f", "1/3", "2/3", 0.6233]], "relaxed_in": "r²SCAN+rVV10", "starting_structure": "a measured one from the Crystallography Open Database"}, "ground_state": {"method": "r²SCAN+rVV10", "program": "our DFT code", "energy_above_hull_meV_per_atom": 0, "magnetic_order": "none"}, "notes_on_the_results": {"notes": ["VASP then relaxed the perfect cell and five of the defect's structures in DD-RSH-CAM, on the same lattice but without dispersion forces. The perfect cell's atoms moved by up to 0.02 Å, which gained 0.21 eV, and the defect's structures were given the same moves beforehand. The valence-band top is the perfect cell's highest level, moved by r²SCAN's step from its k-point to the true top. The gap of 1.52 eV is DD-RSH-CAM's by our DFT code on r²SCAN's structure, plus the 0.02 eV by which relaxing widened it at the cell's k-point. These values leave out spin–orbit coupling, which narrows the ground state's gap by 0.08 eV. DD-RSH-CAM's share of exact exchange falls from 100% at short range to 8% at long range, which is the inverse of the crystal's electronic permittivity, and is half way between at 0.4 Å. Where a band edge is made of d levels whose shell isn't full, DD-RSH-CAM's gap can be far too wide: by 1 to 3 eV in the monoxides from MnO to NiO (Liu et al., 2020, J. Phys.: Condens. Matter 32, 015502). In our tests it is 0.7 eV too wide in TiO₂, whose shell is empty, and in LiCoO₂, whose cobalt has no moment, it is 6.5 eV where HSE06 gives 4.2.", "A charge of −2 isn't counted, since in r²SCAN the last carrier at −2 lies on the host, and is repelled by the defect.", "With r²SCAN+rVV10, VASP also relaxed the states that are stable or nearly so in a larger supercell, of 114 atoms whose images lie 14.4 Å apart, and corrected them likewise. That changed their energies by +0.13 eV at +1, −0.03 eV at 0, −0.13 eV at −1, −0.15 eV at −2 and −0.07 eV at −3. DD-RSH-CAM wasn't run in that cell, and its energies at those charges are given the same changes.", "As the Fermi level rises through the gap, the defect's charge seems to go from 0 to −1, then −2. (0/−1) lies 0.58 eV above the valence-band top and 0.94 eV below the conduction-band bottom. (−1/−2) isn't settled, and came out 1.50 eV above the valence-band top and 0.01 eV below the conduction-band bottom. No positive state was found to be stable in the gap (though the crossing (+1/0) lies only 0.12 eV inside the valence band).", "Counting from the valence-band top, the study from r²SCAN+rVV10's energies, in HSE06's gap of 1.5 eV, has (0/−1) at 0.52 eV; (−1/−2) at 1.36 eV. That puts (0/−1) 0.98 eV and (−1/−2) 0.14 eV below HSE06's conduction-band bottom. Not all of that study's levels are settled.", "At a charge of 0, with one unpaired electron and 80% of the atoms' spin on four W, it has 6 Se at 2.48 to 3.03 Å and 2 W at 2.87 Å, where W had 6 Se at 2.51 Å, and lies 0.6 Å off the site. At a charge of −1, it has 6 Se at 2.49 to 2.97 Å and 2 W at 2.87 Å, where W had 6 Se at 2.51 Å, and lies 0.6 Å off the site. At a charge of −2, with one unpaired electron and 65% of the atoms' spin on two W, it has 6 Se at 2.51 to 2.98 Å and 2 W at 2.88 Å, where W had 6 Se at 2.51 Å, and lies 0.6 Å off the site.", "At a charge of −3 it can rearrange, but the best such structure that was found misses being stable by 0.54 eV where it comes nearest: it has 6 Se at 2.52 to 2.93 Å and 2 W at 2.92 to 2.96 Å, where W had 6 Se at 2.51 Å, and lies 0.5 Å off the site.", "The defect's own relaxation in DD-RSH-CAM gained 0.01 eV at +1, 0.01 eV at 0, 0.01 eV at −1, 0.01 eV at −2 and 0.01 eV at −3.", "At a charge of 0 the defect can capture an electron from the conduction-band bottom, which frees 0.94 eV. The atoms then move, by 1.4 amu^½ Å in mass-weighted distance, and give 0.02 eV to phonons, so the emission peaks at 0.91 eV. They relax too little within the cell for the phonons' energy to be told from noise, but by a classical estimate the band is 0.08 eV wide at half its height at 300 K. As it came, that energy is 22 meV, for a Huang–Rhys factor of 1.1, which is only for information. The two states' parabolas cross 8.5 eV up, which is the classical barrier to capture without light. Any error in DD-RSH-CAM's gap passes into these energies. With so little relaxation the barrier can't be told from noise either. This hybrid's light wasn't checked against measurement.", "That near the conduction-band bottom, and at so high a charge, (−1/−2) may not lie in the gap at all, given the error of the correction for the cell's size.", "The functionals r²SCAN+rVV10, HSE06 and DD-RSH-CAM agree that this defect can turn negative (an acceptor level), and that it is stable at a charge of 0 and −1. A level counts here however deep it is, and needn't dope the crystal. Further charges may be stable in each. The one level that can be compared is (0/−1): r²SCAN+rVV10, HSE06 and DD-RSH-CAM put it 35%, 37% and 38% of the way up their gaps, and differ by 3% of the gap. These results aren't independent: each hybrid starts from r²SCAN+rVV10's structures and spins and tries no other charge, and r²SCAN+rVV10 takes HSE06's band edges.", "Across a series of dopants on W's site in this crystal, r²SCAN+rVV10, HSE06 and DD-RSH-CAM mostly agree on the trend of the levels that all three give as values. Among 15 dopants, 109 pairs of those levels have the same charges and lie at least 5% of the gap apart in some functional, and all three put 108 of these pairs in the same order. That leaves out any level that one of them doesn't settle, on which they may agree less. On whether a dopant can turn positive, negative, both or neither anywhere in the gap, they agree for 13 of the 15 whose stable charges all three give."]}, "run_times": {"this_property": ["Our DFT code, r²SCAN DFPT permittivity and Born charges with their ground state (6 atoms, 128 k-points, further k-points of its own for the field's response): 41 s on 4 vCPUs (Intel Xeon).", "Our DFT code, RPA@r²SCAN dielectric matrix at one q-point with its ground state (6 atoms, 9 k-points, 1,113 empty bands, 150 eV screening cutoff): 21 s on 16 vCPUs (Intel Xeon).", "Our DFT code, DD-RSH-CAM single point (6 atoms, 128 k-points): 33 s on 16 vCPUs (Intel Xeon).", "Our DFT code, DD-RSH-CAM's screened stand-in single point with band energies (6 atoms, 128 k-points, bands at 3 k-points): 23 s on 16 vCPUs (AMD EPYC).", "Our DFT code, r²SCAN single point, 2 runs (6 atoms): 4 s (363 k-points) and 6 s (98 k-points) on 4 vCPUs.", "Our DFT code, r²SCAN single point with band energies, 3 runs (6 atoms): from 4 s (98 k-points, bands at 27 k-points) to 15 s (243 k-points, bands at 4 k-points) on 4 vCPUs, summing to 28 s.", "Our DFT code, HSE06 single point with band energies (6 atoms, 128 k-points, bands at 3 k-points): 21 s on 16 vCPUs (AMD EPYC).", "Our DFT code, r²SCAN DFPT Γ-point phonons, permittivity and Born charges with their ground state (6 atoms, 128 k-points, further k-points of its own for the field's response): 44 s on 4 vCPUs (AMD EPYC 9R45).", "pydefect, finite-size charge corrections, 38 runs: 2 to 4 s each on 4 vCPUs (AMD EPYC), summing to 1.8 min.", "Its runs, timed or not, include those on the perfect crystal, and the semilocal search for the defect's structures."]}}